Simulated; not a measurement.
{"formula": "Li8PbO6", "space_group": "R-3", "property": "Seebeck coefficient against doping and temperature", "of": {"carriers": "electrons"}, "method": {"name": "Boltzmann equation at a constant relaxation time, on HSE06's bands with spin–orbit coupling, as our own script fitted them to its levels and r²SCAN's", "program": "The DFT code and BoltzTraP2 26.3.1", "known_error": "In our only tests with gaps over 1 eV in r²SCAN, on three oxides and TiCoSb, whose gaps reach 2.2 eV, it fell short of all 14 measured coefficients, typically by a third."}, "notes": ["BoltzTraP2 interpolated the bands from 222 k-points that symmetry leaves distinct, and misses further points near the edges by about 4 meV.", "Each mass is that of one parabolic band with as many electrons and the same conductivity or Seebeck coefficient.", "The values without an axis are for grains of all orientations side by side.", "While one sign of carrier conducts, the coefficient depends on how the relaxation time changes with energy, and not on its length. The second set of values has scattering in proportion to the density of states, which in doped crystals missed measurements by more, nearly always falling short, and sometimes had the wrong sign.", "The highest power factor is sought among the dopings of 10¹⁷ to 10²¹ per cm³ that give the coefficient the carriers' own sign, and leave the Fermi level within 0.5 eV of the gap.", "Doping only moves the Fermi level in the static crystal's bands, which is crude at 10²¹ per cm³. Phonon drag and polarons are left out, and whether the crystal can be so doped or so heated isn't calculated.", "The remaining notes are on the crystal's structure and ground state.", "The gap in r²SCAN is typically 20 to 30% too narrow, by our tests."], "caution": "Some of these results are doubtful; see the notes after them.", "structure": {"cell": {"a": 5.521, "c": 15.626}, "sites": [["Li", "6c", 0, 0, 0.3491], ["Li", "18f", 0.0199, 0.3712, 0.8787], ["Pb", "3a", 0, 0, 0], ["O", "18f", 0.0083, 0.3559, 0.7507]], "relaxed_in": "r²SCAN", "starting_structure": "a measured one from the Crystallography Open Database"}, "values": {"net_doping_per_cm3": [1e+18, 1e+19, 1e+20, 1e+21], "seebeck_coefficient_microvolt_per_K": {"300 K": [-448, -254, -94, -23], "600 K": [-540, -344, -161, -46], "900 K": [-596, -398, -209, -67]}, "seebeck_coefficient_with_scattering_by_density_of_states_microvolt_per_K": {"300 K": [-395, -205, -59, -1], "600 K": [-485, -289, -112, -4], "900 K": [-536, -339, -151, -11]}, "seebeck_coefficient_by_axis_microvolt_per_K": {"a": {"300 K": [-448, -255, -94, -24], "600 K": [-541, -344, -162, -47], "900 K": [-596, -399, -210, -68]}, "c": {"300 K": [-448, -254, -94, -22], "600 K": [-540, -343, -160, -44], "900 K": [-594, -397, -208, -64]}}, "conductivity_over_relaxation_time_1e18_per_ohm_m_s": {"300 K": [0.038, 0.38, 3.6, 24], "600 K": [0.036, 0.35, 3.4, 23], "900 K": [0.033, 0.32, 3.1, 22]}, "conductivity_over_relaxation_time_by_axis_1e18_per_ohm_m_s": {"a": {"300 K": [0.036, 0.36, 3.4, 23], "600 K": [0.034, 0.33, 3.2, 22], "900 K": [0.031, 0.31, 2.9, 21]}, "c": {"300 K": [0.043, 0.42, 4.0, 26], "600 K": [0.039, 0.39, 3.7, 25], "900 K": [0.036, 0.36, 3.4, 24]}}, "fermi_level_above_the_conduction_band_bottom_eV": {"300 K": [-0.07, 0.0, 0.1, 0.41], "600 K": [-0.2, -0.07, 0.08, 0.4], "900 K": [-0.35, -0.17, 0.04, 0.38]}, "conductivity_mass_in_electron_masses": {"300 K": [0.73, 0.74, 0.79, 1.2], "600 K": [0.79, 0.8, 0.84, 1.2], "900 K": [0.87, 0.87, 0.91, 1.3]}, "seebeck_mass_in_electron_masses": {"300 K": [0.7, 0.7, 0.72, 0.77], "600 K": [0.72, 0.72, 0.73, 0.77], "900 K": [0.74, 0.74, 0.74, 0.76]}, "highest_power_factor_over_relaxation_time_1e10_W_per_m_K2_s": {"300 K": 3.3, "600 K": 8.9, "900 K": 15}, "doping_at_that_power_factor_per_cm3": {"300 K": 5e+19, "600 K": 1e+20, "900 K": 2e+20}, "seebeck_coefficient_at_that_power_factor_microvolt_per_K": {"300 K": -137, "600 K": -140, "900 K": -148}, "gap_of_these_bands_eV": 4.1}, "ground_state": {"method": "r²SCAN", "program": "dft", "energy_above_hull_meV_per_atom": 0, "magnetic_order": "none"}, "notes_on_the_results": {"notes": ["The bands are r²SCAN's, corrected by a fit to HSE06's own levels at 58 k-points. Near the edges the fit misses a point that is left out of it by about 10 meV, on average.", "The bands have a gap of 4.10 eV, against a gap of 3.12 eV in r²SCAN with spin–orbit coupling.", "Within 0.3 eV of their bottom, the conduction bands have minima at Γ (one valley). Near the valence band's top the fit misses one of HSE06's own levels by 35 meV."]}, "run_times": {"this_property": ["r²SCAN+SOC single point with band energies, 5 runs (15 atoms, 4×4×4 k-mesh): from 5 s (bands at 10 k-points) to 16 s (bands at 164 k-points) on 16 vCPUs (AMD EPYC), summing to 50 s.", "Gaussian-process model of a hybrid's correction to the bands, 4 runs: 2 to 3 s each on 4 vCPUs (Intel Xeon), summing to 10 s.", "HSE06+SOC single point with band energies, 3 runs (15 atoms, 50 k-points, light settings): from 72 s (bands at 15 k-points) to 88 s (bands at 18 k-points) on 16 vCPUs (AMD EPYC), summing to 4.1 min.", "BoltzTraP2, band interpolation and Boltzmann transport (15 atoms, 10 bands, 222 irreducible k-points): 8 s on 4 vCPUs (Intel Xeon).", "BoltzTraP2, band interpolation and search for valleys (15 atoms, 10 bands, 222 irreducible k-points): 4 s on 4 vCPUs (Intel Xeon).", "Together these used 81 vCPU-minutes."]}}